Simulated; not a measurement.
{"formula": "Ag2S", "space_group": "P2_12_12", "property": "lattice thermal conductivity", "of": {"temperature_K": 300}, "method": {"name": "the phonons' Boltzmann equation with three-phonon, four-phonon and isotope scattering, and wave-like tunnelling between branches, on forces from r²SCAN+rVV10", "program": "The DFT code, phono3py 4.13 and FourPhonon 1.3, with our own scripts for the force constants", "known_error": "In our tests near 300 K, some in PBEsol, crystals that were too anharmonic for this method or had imaginary modes came out at 0.3 to 4 times the measured value."}, "notes": ["Wavevectors q are in the reciprocal axes of the conventional cell.", "The remaining notes are on the crystal's structure and ground state.", "r²SCAN+rVV10 puts Cu's and Ag's filled d levels too high, so such a compound's gap is typically 0.6 to 1.1 eV too narrow, and can close."], "caution": "Some of these results are doubtful; see the notes after them.", "structure": {"cell": {"a": 5.37, "b": 5.589, "c": 4.025}, "sites": [["Ag", "4c", 0.2279, 0.329, 0.4129], ["S", "2a", 0, 0, 0.1419]], "relaxed_in": "r²SCAN+rVV10", "starting_structure": "a calculated one from the Materials Project"}, "values": {"conductivity_W_per_m_K": null}, "ground_state": {"method": "r²SCAN+rVV10", "program": "dft", "energy_above_hull_meV_per_atom": 29, "magnetic_order": "none"}, "notes_on_the_results": {"notes": ["The conductivity isn't settled, since at 300 K the calculated widths of its phonons are on average 10.8% of their frequencies, and we trust this perturbation theory only up to 8%. The fitted force constants give no imaginary phonon.", "The solution itself came to 0.56 W/(m K), as a mean over directions. That and the figures below may be far off, and count as no values. In our tests, crystals that were too anharmonic mostly came out at 0.4 to 0.9 times their measured conductivities, but CuI at 4 times. The force constants were fitted to the forces in 244 randomly displaced supercells, with Born charges found by perturbation theory with r²SCAN.", "By direction, the solution came to 0.59 W/(m K) along a, 0.72 along b and 0.37 along c.", "The heat capacity is 1.96 MJ/(m³ K). In displacements as large as classical thermal motion's, the cubic forces are 27% of the harmonic ones. The strongest bonds set that figure, which says little of a loosely held atom. Over all the modes, most of which carry little heat, the phonons' widths are on average 10.8% of their frequencies. Four-phonon collisions make 26% of the scattering of those that carry the heat.", "Half of the heat is carried by phonons below 44 cm⁻¹, and nine tenths below 216, in a spectrum that reaches 305 and whose widest gap runs from 133 to 178. Half is carried by free paths of over 1.1 nm, in modes that hold 5.6% of the heat capacity. Half is carried by phonons that are faster than 1.3 km/s, and half by those that live longer than 0.98 ps. These medians follow whichever modes still carry the heat, so more scattering can raise them.", "By frequency, in steps of 50 cm⁻¹ from zero, the shares of the heat are 53, 24, 7, 2, 6 and 8%. By branch, counted from the lowest at each wavevector, the first 6 carry 22, 19, 12, 4, 7 and 4%, and the other 12 together 33%.", "These are the 8 modes with the largest shares of the heat on this mesh of 1,815 wavevectors, each with its number of equivalent wavevectors, its frequency, speed and lifetime, and their joint share: branch 1 at q = (0, 0, 1/15), ×2, 7 cm⁻¹, 1.3 km/s, 67 ps, 2.0%; branch 1 at q = (0, 1/11, 0), ×2, 7 cm⁻¹, 1.3 km/s, 52 ps, 1.6%; branch 1 at q = (1/11, 1/11, 1/15), ×8, 12 cm⁻¹, 1.6 km/s, 11 ps, 1.6%; branch 2 at q = (1/11, 0, 1/15), ×4, 14 cm⁻¹, 1.9 km/s, 13 ps, 1.5%; branch 3 at q = (0, 0, 1/15), ×2, 16 cm⁻¹, 2.8 km/s, 10 ps, 1.5%; branch 2 at q = (1/11, 0, 0), ×2, 12 cm⁻¹, 2.1 km/s, 14 ps, 1.3%; branch 2 at q = (0, 1/11, 0), ×2, 12 cm⁻¹, 2.1 km/s, 16 ps, 1.2%; branch 2 at q = (0, 1/11, 1/15), ×4, 14 cm⁻¹, 1.9 km/s, 10 ps, 1.1%. The modes nearest Γ also stand for the longer waves that the mesh misses, so their shares, and those of the lowest frequencies, depend on the mesh. The four-phonon rates are sampled at random, so the lifetime and share of a mode that is scattered mostly that way can be far off.", "It would be 27% higher without four-phonon scattering, the same with one isotope of each element, and the same by relaxation times, which treat every collision as resisting the flow. Tunnelling between modes gives 32% of it, or 0.18 W/(m K), which is left out of the shares of the heat above. Our own correction for the longest sound waves, which phono3py's mesh samples poorly, gives 5% of the conductivity. In grains of 100 nm, whose walls scatter every phonon, it is 0.53 W/(m K), or 95% as much. That includes 0.18 W/(m K) of tunnelling, which was calculated again with the walls' scattering added to the modes' widths. Of the heat in those grains, tunnelling aside, half is carried below 50 cm⁻¹ and nine tenths below 221, and the lowest three branches carry 49%. With tunnelling, the conductivity within such a grain is 0.57 W/(m K) along a, 0.69 along b and 0.34 along c. Tunnelling isn't calculated again for the mean values without four-phonon scattering and with one isotope of each element, but is held at 0.18 W/(m K).", "By the fitted force constants, the lowest optical mode at Γ is 40 cm⁻¹, with 100% of its kinetic energy on Ag; and the lowest mode of the waves that double the cell, at q = (1/2, 1/2, 1/2), is 28 cm⁻¹, moving the atoms mostly along c, with 93% of its kinetic energy on Ag. Under 40 cm⁻¹ the fit can be off by tens of cm⁻¹, and can hide a weak instability. A mode can be low because its atoms are heavy, so these shares needn't show which atom is held most loosely.", "At 300 K its phonons are strongly damped. Heat then also shifts their frequencies, which is left out, and can change the value by a third or more.", "A separate calculation of its harmonic spectrum, by frozen waves, found no imaginary mode at its own wavevectors.", "The remaining notes are on the crystal's structure and ground state.", "The crystal's relaxation began in space group P2_1 with 6 atoms in the primitive cell, and ended within 0.03 Å of the higher symmetry of space group P2_12_12.", "The crystal lies 29 meV per atom above another structure of this formula, one from the Materials Project in space group Cmcm."]}, "run_times": {"this_property": ["Drawing of randomly displaced supercells: 2 s on 4 vCPUs (AMD EPYC).", "r²SCAN+rVV10 single point, 248 runs: from 6 s (18 atoms, 48 k-points) to 60 s (30 atoms, 36 k-points) on 16 vCPUs, summing to 95 min.", "r²SCAN DFPT permittivity and Born charges with their ground state (6 atoms, 200 k-points, further k-points of its own for the field's response): 30 s on 16 vCPUs (Intel Xeon).", "phono3py and FourPhonon, phonon Boltzmann transport with three-phonon scattering and randomly sampled four-phonon processes, after a fit of force constants to given forces (6 atoms, 1,815 three-phonon q-points): 4.0 min on 16 vCPUs (AMD EPYC).", "Together these used 26 vCPU-hours."]}}